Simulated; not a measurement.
{"formula": "LiCe2HO3", "space_group": "Immm", "property": "Bader charges", "method": {"name": "r²SCAN, with Bader's analysis of the density", "program": "our DFT code", "known_error": "In our tests on over 100 crystals, our DFT code's and VASP's mean charges of an element differed by 0.01 e in the median, and by about 0.3 e at most, in perchlorates, where our DFT code's match a calculation with all the electrons."}, "notes": ["A Bader charge is not an oxidation state: in a salt it's usually smaller, and in an alloy it also counts how the atoms share the space.", "Our own script averages the atoms' charges, and gives any maximum of the density on a bond between two like atoms of a non-metal or metalloid to those atoms.", "The remaining notes are on the crystal's structure and ground state.", "r²SCAN leaves the 4f electron of trivalent Ce at the Fermi level, which can make an insulator a metal. A partly filled 4f shell has several states in r²SCAN, and a calculation can end in one that is up to 0.1 eV per atom above the lowest.", "Beside the open 4f shell of trivalent Ce, Eu or Yb, the gap in r²SCAN usually opens at the 4f levels, and was 4 to 8 times too narrow in our tests on five oxides.", "r²SCAN can choose the wrong magnetic order, or give one to a crystal that really has none."], "caution": "The crystal's structure or ground state is in some doubt; see the notes after the results.", "structure": {"cell": {"a": 3.505, "b": 3.734, "c": 12.737}, "sites": [["Li", "2a", 0, 0, 0], ["Ce", "4i", 0, 0, 0.363], ["O", "2d", 0.5, 0, 0.5], ["O", "4i", 0, 0, 0.1771], ["H", "2b", 0, 0.5, 0.5]], "relaxed_in": "r²SCAN", "starting_structure": "a calculated one from the Materials Project"}, "values": {"mean_charges_e": {"Li": 0.87, "Ce": 2.01, "O": -1.4, "H": -0.68}, "mean_basin_volumes_Å3": {"Li": 2.6, "Ce": 17.1, "O": 13.0, "H": 7.5}}, "ground_state": {"method": "r²SCAN", "program": "our DFT code", "energy_above_hull_meV_per_atom": 1, "magnetic_order": "ferromagnetic", "kind_of_order_is_decided_in_this_method": false}, "notes_on_the_results": {"notes": ["The remaining notes are on the crystal's structure and ground state.", "The magnetic order is undecided, since the lowest states are too close to rank with confidence.", "A distortion to a lower symmetry shifts atoms by up to 0.06 Å, which is averaged out in the structure that is given."]}, "run_times": {"this_property": ["Our DFT code, r²SCAN single point with Bader charges (28 atoms, 280 k-points, spin-polarised): 8.7 min on 16 vCPUs (AMD EPYC)."]}}